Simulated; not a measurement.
{"property": "formation energy and charge levels of a defect in a 2D semiconductor or insulator", "host": "monolayer PtS₂ (1T)", "formula": "PtS2", "defect": "an adatom of Cr", "symbol": "Cr_ad", "series": ["Adatoms on monolayer PtS₂, with what is put in changing", "Monolayers with Cr as an adatom, with the host changing"], "method": "Plane-wave PAW DFT in our DFT code, on a free-standing monolayer that repeats only in its plane, with no symmetry and no vibrations. r²SCAN+rVV10 made 146 rough relaxations in a cell of 36 sites at one k-point, from different sites, remade bonds, random moves and net spins, and from the lowest neutral shapes among 120 relaxations in a learned potential. The search had no starts from the learned potential PET-MAD. In 3,051 other cases its starts gave a neutral form over 0.1 eV (4% of a typical gap) below the other first starts' in 1.0%, and such a form of another defect in 2.4%. That test covered only neutral states. r²SCAN+rVV10 relaxed the lowest few at each charge in the main cell of 75 sites at Γ, and HSE06, which has no dispersion here, relaxed the lowest few of those, and each charge's shape at the next. r²SCAN+rVV10 also tried HSE06's lowest. rev-vdW-DF2 relaxed only r²SCAN+rVV10's lowest, or failing that HSE06's. Each of these three functionals has its own lattice, which is held. Forces were brought under 0.025 eV/Å. The charges from −2 to +2 were tried. The screened hybrid is a single point on HSE06's structure. It is r²SCAN with a share of exact exchange that follows the sheet's calculated screening, from 7% at short range to 100% at long range. Spin–orbit coupling is only in the values that name it, which are single points with any moment along the normal. Each listed charge's lowest state in the main cell was tested by our DFT code's search for lower electronic states. A charged cell is corrected to a lone defect by our own form of the dielectric-slab correction (after Komsa and others, Phys. Rev. X 4, 031044), with r²SCAN+rVV10's static polarisabilities and the far atoms' potentials. The large cell has 192 sites.", "lab_check_and_known_error": "This kind missed its lab check for levels, sites and ionisation energies, and passed it for the type of doping. The levels were measured by tunnelling in Mo and W dichalcogenides on substrates, while these sheets are free, and are themselves uncertain by 0.1 to 0.35 eV. With spin–orbit shifts added, HSE06's one-electron levels missed 21 measured depths by 0.30 eV on average (14% of the gap, against a mark of 10%), mostly by being shallower, and ordered 87% of clearly different pairs rightly. Its charge transition levels missed 12 by 0.29 eV (15%), the screened hybrid's by 0.27 (14%), and both ordered only 55% rightly. HSE06 had the measured type of doping in 24 of 26 cases, and the site, shape or spin in 10 of 14, some of them measured on thicker crystals, and two hosts' ionisation energies missed by 3% on average. Before doubtful measurements were set aside those were 25 of 29, 10 of 15 and, for three hosts, 6%. No formation energy was checked against a measurement. In r²SCAN+rVV10, and mostly in Mo and W dichalcogenides, a cell about twice as large moved formation energies and levels by 0.02 eV on average (under 1% of the mean energy or gap), though a shallow carrier's can move by 0.2. In that functional VASP repeated 49 formation energies to 0.02 eV on average (0.7% of their mean size), and 99 levels to under 0.01 eV (0.3% of the gap). In 59 cases from across this kind, a search with three times the starts found an HSE06 state that was over 0.1 eV lower (4% of a typical gap) at 10 of 195 charges, by up to 0.85 eV, though at none in a Mo or W dichalcogenide.", "definitions": "A defect counts as named while its guests stay near their sites and no other atom leaves its own by most of a bond. Other defects of the same atoms, such as swaps, weren't searched in full. Charge transition levels are thermodynamic, between the lowest shapes and spins found at each charge, and include the weakly screened energy of charging a sheet in vacuum. Of the band gaps, only the screened hybrid's and G₀W₀'s have that energy too, so a level just beyond another method's edge (a negative depth) can be inside a free sheet's gap. The screened hybrid's depths can be a few tenths of an eV too large, as its gap is mostly wider than G₀W₀'s and lacks spin–orbit coupling. A substrate or a dielectric would narrow the gap, and make donors and acceptors shallower. A carrier spreads over the cell if its mean weight on the outer half of the atoms is over 60% of that on all. A charge that is only such a carrier isn't counted, and a method that doesn't hold a charge has no value for its levels. A defect that is positive at mid-gap acts as a donor, and one that is negative as an acceptor, while a neutral one may still be a deep trap. There two charges are given where a level lies within 0.1 eV, and a neutral defect's spread carrier counts as given up. The screening length is 2π times the in-plane polarisability. One-electron levels are Kohn–Sham eigenvalues above that method's valence band, aligned by the far atoms with no charge correction. They're among the ten bands on either side of the last filled one, less those that spread over the cell. Without spin or spin–orbit coupling each holds two electrons. HSE06's solid reservoirs have r²SCAN+rVV10's cells, which are scaled to its own minimum unless they hold layers, chains or molecules. In a limit that is rich in one of the host's elements, the monolayer sets the other's, and no further compound is considered. A method in which the monolayer is unstable against its elements has no such limits. Heights count from the bent sheet, and nearest atoms are in Å from the defect's middle, with z along the normal. Moments are Hirshfeld's. A small v is a vacancy.", "notes": ["HSE06 suits metals poorly, so its formation energies that rest on metallic Pt are less sure, though the levels don't rest on that. In HSE06, r²SCAN+rVV10 and rev-vdW-DF2 that metal has a cohesion of about 4.9, 6.1 and 5.9 eV an atom.", "The functionals differ over magnetic metals, and HSE06 suits them least, so formation energies from metallic Cr are less sure, though the levels don't rest on that. In HSE06, r²SCAN+rVV10 and rev-vdW-DF2 that metal has 3.2, 2.4 and 0.7 μB, and a cohesion of 2.8, 3.7 and 4.3 eV an atom.", "In HSE06 neutral Cr_ad is metastable, since the same atoms are lower as another defect, which is described at the end. No barrier between them was calculated, and no other neutral value is of that form.", "At the charge 0 the atoms ended as another defect than HSE06's, or didn't settle, in r²SCAN+rVV10, rev-vdW-DF2, r²SCAN+rVV10 with spin–orbit coupling and r²SCAN+rVV10 in the large cell, so those values are left out.", "At the charge -2 the atoms ended in HSE06 as another defect than when neutral, or didn't settle, so the levels and the stable charges leave it out.", "In HSE06 the charge -1 is stable over less than 0.15 eV, which is within the method's error."], "host_values": {"lattice_constants_Å": {"HSE06": [3.525], "r²SCAN+rVV10": [3.524], "rev-vdW-DF2": [3.551]}, "bonds_in_HSE06_Å": {"Pt–S": [2.38]}, "band_gap_eV": {"HSE06": 2.69, "screened hybrid": 3.16, "r²SCAN+rVV10": 2.06, "rev-vdW-DF2": 1.76, "r²SCAN+rVV10 with spin–orbit coupling": 2.02, "G₀W₀ from r²SCAN, on HSE06's structure": 3.03}, "valence_band_from_the_vacuum_eV": {"HSE06": -7.02, "screened hybrid": -7.26, "r²SCAN+rVV10": -6.68, "rev-vdW-DF2": -6.56, "r²SCAN+rVV10 with spin–orbit coupling": -6.6}, "static_screening_length_in_r²SCAN+rVV10_Å": 37.1, "carriers_trapped_by_the_perfect_sheet": {"about": "In the same cells and methods, the sheet with no defect was searched for a pair of holes or of electrons that traps itself, from joined atoms and broken bonds, and in HSE06 for a single carrier, from a few distortions. A positive depth means that they are lower trapped than in the band, and a negative one that the state is metastable. No barrier to trapping was calculated, and none of this was checked against a measurement.", "states": [{"carriers": "an electron", "structure_in_HSE06": "No bond is made or broken. The largest moment is 0.37 μB, on Pt.", "transition": "(0/-1)", "below_the_conduction_band_eV": {"HSE06": -0.29, "screened hybrid": 0.0}}, {"carriers": "a hole", "structure_in_HSE06": "No bond is made or broken. The largest moment is 0.27 μB, on S.", "transition": "(+1/0)", "above_the_valence_band_eV": {"HSE06": -0.38}}]}, "formation_energy_eV_per_formula_unit": {"HSE06": -1.43, "r²SCAN+rVV10": -1.1, "rev-vdW-DF2": -0.99}}, "formation_energy_when_neutral_eV": {"caution": "Some of these results are doubtful; see the notes after them.", "from bcc Cr": {"HSE06": 1.24}, "notes_on_the_results": {"caution": ["At the charge 0 the adatom has sunk in and pushed the atom under it towards the other face, nearly as a split interstitial, so this isn't a plain adatom's value. At the charge 0 the same atoms were 0.3 eV lower as another defect, in HSE06, which isn't counted."]}}, "energy_released_as_the_free_neutral_atom_joins_the_sheet_eV": {"HSE06": 1.56}, "charge_with_the_Fermi_level_at_mid_gap": {"HSE06": "+1", "screened hybrid": "+1"}, "charges_stable_within_the_gap": {"HSE06": [1, 0, -1], "screened hybrid": [1, 0, -1]}, "charge_transition_levels": [{"transition": "(+2/+1)", "from_the_vacuum_eV": {"HSE06": -7.4, "screened hybrid": -7.4, "r²SCAN+rVV10": -7.35, "rev-vdW-DF2": -7.31, "r²SCAN+rVV10 with spin–orbit coupling": -7.35, "r²SCAN+rVV10 in the large cell": -7.33}, "above_the_valence_band_eV": {"HSE06": -0.39, "screened hybrid": -0.13, "r²SCAN+rVV10": -0.67, "rev-vdW-DF2": -0.75, "r²SCAN+rVV10 with spin–orbit coupling": -0.76, "r²SCAN+rVV10 in the large cell": -0.65}, "below_the_conduction_band_eV": {"HSE06": 3.07, "screened hybrid": 3.29, "r²SCAN+rVV10": 2.73, "rev-vdW-DF2": 2.51, "r²SCAN+rVV10 with spin–orbit coupling": 2.77, "r²SCAN+rVV10 in the large cell": 2.71}, "notes_on_the_results": {"caution": ["In HSE06 the perfect sheet's own level for trapped holes is deeper than this one or within 0.2 eV of it, so in this step the defect holds them little better, if at all."]}}, {"transition": "(+1/0)", "caution": "Some of these results are doubtful; see the notes after them.", "from_the_vacuum_eV": {"HSE06": -5.47, "screened hybrid": -5.56}, "above_the_valence_band_eV": {"HSE06": 1.55, "screened hybrid": 1.7}, "below_the_conduction_band_eV": {"HSE06": 1.14, "screened hybrid": 1.46}, "notes_on_the_results": {"caution": ["At the charge 0 the adatom has sunk in and pushed the atom under it towards the other face, nearly as a split interstitial, so this level may join two forms. At the charge 0 the same atoms were 0.3 eV lower as another defect, in HSE06, which isn't counted."]}}, {"transition": "(0/-1)", "caution": "Some of these results are doubtful; see the notes after them.", "from_the_vacuum_eV": {"HSE06": -4.48, "screened hybrid": -4.64}, "above_the_valence_band_eV": {"HSE06": 2.54, "screened hybrid": 2.63}, "below_the_conduction_band_eV": {"HSE06": 0.15, "screened hybrid": 0.53}, "notes_on_the_results": {"caution": ["At the charges 0 and -1 the adatom has sunk in and pushed the atom under it towards the other face, nearly as a split interstitial, so this isn't a plain adatom's value. At the charge 0 the same atoms were 0.3 eV lower as another defect, in HSE06, which isn't counted. At the charge -1 the same atoms were 0.7 eV lower as another defect, in r²SCAN+rVV10's rough search, which may be this same form."]}}], "agreement_of_the_methods": "HSE06 and screened hybrid agree on its charge at mid-gap. From the vacuum, the 4 functionals' (+2/+1) levels span 0.09 eV, or 3% of HSE06's gap. From the vacuum, the 2 functionals' (+1/0) levels span 0.09 eV, or 3% of HSE06's gap. From the vacuum, the 2 functionals' (0/-1) levels span 0.16 eV, or 6% of HSE06's gap.", "states": [{"charge": 2, "method": "HSE06", "net_spin_μB": 4, "structure": "One Cr lies 1.47 Å beyond the sheet's outer plane of atoms, in line with a site of Pt along the normal, with 3 S at 2.37, 2.46 and 2.53 Å and 1 Pt at 2.80 Å.", "largest_moments_μB": ["Cr 3.90"], "Bader_charges_e": ["Cr +1.26"], "one_electron_levels_in_the_gap_eV": {"HSE06": ["1.04: up, empty, 62% on Cr, 28% on S, 10% on Pt", "2.20: up, empty, 49% on S, 33% on Pt, 17% on Cr", "2.47: up, empty, 59% on S, 37% on Pt", "2.53: up, empty, 59% on S, 36% on Pt, 5% on Cr", "2.57 (×2): up, empty, 60% on S, 38% on Pt", "2.28: down, empty, 55% on S, 35% on Pt, 10% on Cr", "2.31: down, empty, 56% on S, 35% on Pt, 9% on Cr", "2.39: down, empty, 55% on S, 38% on Pt, 7% on Cr", "2.44: down, empty, 56% on S, 35% on Pt, 10% on Cr", "2.51: down, empty, 60% on S, 37% on Pt"], "r²SCAN+rVV10 with spin–orbit coupling": ["0.29: empty", "1.53: empty", "1.56 (×2): empty", "1.69: empty", "1.74 (×2): empty", "1.77 (×2): empty", "1.82: empty", "1.85: empty"]}, "charge_correction_eV": 3.67, "nearest_atoms": ["Cr 0.00 0.00 2.72", "S 1.63 -0.98 1.31", "S -0.07 1.99 1.29", "S -1.81 -1.01 1.28", "Pt -0.10 0.00 -0.08"], "next_states_found": [{"higher_by_eV": {"HSE06": 0.02}, "net_spin_μB": 4, "structure": "One Cr lies 1.41 Å beyond the sheet's outer plane of atoms, in line with a site of S on the sheet's far side along the normal, with 3 S at 2.35, 2.42 and 2.47 Å."}]}, {"charge": 1, "method": "HSE06", "net_spin_μB": 5, "structure": "One Cr lies 1.56 Å beyond the sheet's outer plane of atoms, in line with a site of Pt along the normal, with 3 S at 2.54 Å and 1 Pt at 2.87 Å.", "largest_moments_μB": ["Cr 4.53", "Pt 0.06"], "Bader_charges_e": ["Cr +0.92"], "one_electron_levels_in_the_gap_eV": {"HSE06": ["0.02 (×2): up, filled, 58% on Cr, 33% on S, 9% on Pt", "0.26: up, filled, 71% on Cr, 21% on S, 8% on Pt", "0.63 (×2): up, filled, 65% on Cr, 27% on S, 8% on Pt", "2.41: up, empty, 52% on S, 36% on Pt, 12% on Cr", "2.58: down, empty, 57% on S, 40% on Pt", "2.62 (×2): down, empty, 60% on S, 38% on Pt"], "r²SCAN+rVV10 with spin–orbit coupling": ["0.05: filled", "0.10: filled", "0.43: filled", "0.65: filled", "0.68: filled", "1.69: empty", "1.84 (×2): empty", "1.90 (×2): empty", "1.93 (×2): empty", "1.97 (×3): empty"]}, "charge_correction_eV": 0.98, "nearest_atoms": ["Cr 0.00 0.00 2.78", "S -1.73 -1.00 1.23", "S 0.01 2.01 1.23", "S 1.74 -1.00 1.23", "Pt 0.01 0.00 -0.09"], "next_states_found": [{"higher_by_eV": {"HSE06": 0.08}, "net_spin_μB": 5, "structure": "One Cr lies 1.55 Å beyond the sheet's outer plane of atoms, in line with a site of S on the sheet's far side along the normal, with 3 S at 2.53 Å."}, {"higher_by_eV": {"HSE06": 0.66}, "net_spin_μB": 3, "structure": "One Cr lies 1.20 Å beyond the sheet's outer plane of atoms, in line with a site of Pt along the normal, with 3 S at 2.28 and 2.50 (×2) Å and 1 Pt at 2.67 Å. Of the host's atoms, these have drawn apart: Pt–S from 2.38 to 3.10 Å. Its moments are opposed (a broken-symmetry state), so this isn't a true gap between multiplets."}]}, {"charge": 0, "method": "HSE06", "net_spin_μB": 4, "structure": "One Cr lies 0.41 Å beyond the sheet's outer plane of atoms, in a hollow, with 3 S at 2.30 (×2) and 2.51 Å and 1 Pt at 2.60 Å. Of the host's atoms, these have drawn apart: Pt–S from 2.38 to 3.61 Å (×2). The sheet bends by 0.2 Å across the cell.", "largest_moments_μB": ["Cr 3.68", "Pt 0.07"], "Bader_charges_e": ["Cr +1.23"], "one_electron_levels_in_the_gap_eV": {"HSE06": ["0.06: up, filled, 67% on S, 25% on Pt, 8% on Cr", "0.18: up, filled, 46% on S, 28% on Pt, 25% on Cr", "0.45: up, filled, 64% on S, 33% on Pt", "0.68: up, filled, 54% on S, 36% on Pt, 10% on Cr", "2.33: up, empty, 42% on S, 31% on Cr, 28% on Pt", "2.57: up, empty, 56% on S, 38% on Pt, 5% on Cr", "0.43: down, filled, 64% on S, 34% on Pt", "0.56: down, filled, 59% on S, 40% on Pt", "2.56: down, empty, 57% on S, 42% on Pt", "2.65: down, empty, 57% on S, 38% on Pt"]}, "nearest_atoms": ["Cr 0.00 0.00 1.58", "S 1.67 -1.58 1.57", "S -0.54 2.24 1.57", "S -2.08 -1.20 0.87", "Pt -0.69 -0.40 -0.89", "S 1.32 0.76 -1.28", "Pt 1.25 2.80 0.07", "Pt 3.05 -0.32 0.07", "S 3.03 1.75 1.26"], "next_states_found": [{"higher_by_eV": {"HSE06": 0.01}, "net_spin_μB": 4, "structure": "One Cr lies 1.09 Å beyond the sheet's outer plane of atoms, with 3 S at 2.29 and 2.59 (×2) Å and 1 Pt at 2.52 Å. Of the host's atoms, these have drawn apart: Pt–S from 2.38 to 3.33 Å."}, {"higher_by_eV": {"HSE06": 0.16}, "net_spin_μB": 6, "structure": "One Cr lies 1.47 Å beyond the sheet's outer plane of atoms, in line with a site of S on the sheet's far side along the normal, with 3 S at 2.46 Å."}]}, {"charge": -1, "method": "HSE06", "net_spin_μB": 5, "structure": "One Cr lies 0.59 Å beyond the sheet's outer plane of atoms, in a hollow, with 3 S at 2.32 (×2) and 2.49 Å and 1 Pt at 2.70 Å. Of the host's atoms, these have drawn apart: Pt–S from 2.38 to 3.57 Å (×2). The sheet bends by 0.2 Å across the cell.", "largest_moments_μB": ["Cr 4.15", "Pt 0.10", "Pt 0.05", "Pt 0.05"], "Bader_charges_e": ["Cr +0.94"], "one_electron_levels_in_the_gap_eV": {"HSE06": ["0.10: up, filled, 69% on S, 29% on Pt", "0.26: up, filled, 67% on Cr, 22% on S, 11% on Pt", "0.58 (×2): up, filled, 49% on S, 27% on Cr, 24% on Pt", "0.62: up, filled, 37% on S, 36% on Cr, 27% on Pt", "1.02 (×2): up, filled, 44% on Cr, 35% on S, 21% on Pt", "1.84: up, filled, 48% on Cr, 34% on S, 18% on Pt", "2.66: up, empty, 59% on S, 38% on Pt", "0.11: down, filled, 70% on S, 29% on Pt", "0.70 (×2): down, filled, 59% on S, 40% on Pt"], "r²SCAN+rVV10 with spin–orbit coupling": ["0.08 (×2): filled", "0.38: filled", "0.51: filled", "0.62: filled", "0.66 (×2): filled", "0.71: filled", "0.97: filled", "1.14: filled", "1.51: filled", "1.92 (×2): empty"]}, "charge_correction_eV": 0.78, "nearest_atoms": ["Cr 0.00 0.00 1.76", "S 1.78 -1.49 1.57", "S -0.40 2.28 1.57", "S -2.00 -1.15 0.83", "Pt -0.57 -0.33 -0.85", "S 1.42 0.82 -1.30", "Pt 1.35 2.85 0.05", "Pt 3.14 -0.25 0.05", "S 3.12 1.80 1.24"], "next_states_found": [{"higher_by_eV": {"HSE06": 0.04}, "net_spin_μB": 5, "structure": "One Cr lies 1.12 Å beyond the sheet's outer plane of atoms, in a hollow, with 3 S at 2.35 and 2.54 (×2) Å and 1 Pt at 2.64 Å. Of the host's atoms, these have drawn apart: Pt–S from 2.38 to 2.83 Å and Pt–S from 2.38 to 3.32 Å. The sheet bends by 0.2 Å across the cell."}]}], "lowest_neutral_shapes_of_the_search": [{"method": "r²SCAN+rVV10, roughly, in the small cell", "above_the_lowest_eV": 0.0, "net_spin_μB": 4, "structure": "One Cr lies 1.03 Å beyond the sheet's outer plane of atoms, in a hollow, with 3 S at 2.26 and 2.50 (×2) Å and 1 Pt at 2.52 Å. Of the host's atoms, these have drawn apart: Pt–S from 2.39 to 3.30 Å."}, {"method": "r²SCAN+rVV10, roughly, in the small cell", "above_the_lowest_eV": 0.16, "net_spin_μB": 6, "structure": "One Cr lies 1.36 Å beyond the sheet's outer plane of atoms, in line with a site of S on the sheet's far side along the normal, with 3 S at 2.39 and 2.41 (×2) Å and 2 Pt at 3.28 Å."}, {"method": "r²SCAN+rVV10, roughly, in the small cell", "above_the_lowest_eV": 0.21, "net_spin_μB": 4, "structure": "One Cr lies 0.87 Å beyond the sheet's outer plane of atoms, bridging two atoms, with 3 S at 2.23, 2.35 and 2.68 Å and 2 Pt at 2.59 and 3.05 Å. Of the host's atoms, these have drawn apart: Pt–S from 2.39 to 3.36 Å."}, {"method": "r²SCAN+rVV10, roughly, in the small cell", "above_the_lowest_eV": 0.23, "net_spin_μB": 6, "structure": "One Cr lies 1.45 Å beyond the sheet's outer plane of atoms, in line with a site of Pt along the normal, with 3 S at 2.45 Å and 1 Pt at 2.78 Å."}], "the_same_neutral_atoms_as_another_defect": {"lower_by_eV": {"HSE06": 0.28}, "method": "HSE06", "net_spin_μB": 2, "structure": "One Pt lies 1.86 Å along the normal and 0.42 Å sideways from a site of Pt, with 3 S at 2.25, 2.32 and 2.46 Å and 1 Cr at 2.43 Å. From it, that site's other neighbours are 3 S at 3.52, 3.81 and 4.32 Å. One Cr lies 0.46 Å along the normal and 0.27 Å sideways from a site of Pt, with 5 S at 2.30, 2.33, 2.36, 2.49 and 2.88 Å and 2 Pt at 2.43 and 3.28 Å."}, "run_times": ["r²SCAN+rVV10 single point in our DFT code (36 atoms): 13 s on 4 vCPUs (AMD EPYC).", "r²SCAN+rVV10 rough relaxations of the search, up to eight in turn, in our DFT code, 26 runs (37 atoms): 93 to 2,377 s each on 4 vCPUs (AMD EPYC 9755).", "relaxations with a learned potential, and not DFT (37 atoms): 9 s on one shared H100.", "r²SCAN+rVV10 single point in our DFT code, 6 runs (75 to 76 atoms): 23 to 141 s each on 16 vCPUs (AMD EPYC, AMD EPYC 9755).", "r²SCAN+rVV10 relaxation in our DFT code, 20 runs (76 atoms): 99 to 718 s each on 16 vCPUs (AMD EPYC 9755, Intel Xeon 6975P-C).", "HSE06 single point in our DFT code (75 atoms): 12 s on one H200.", "HSE06 relaxation in our DFT code, 21 runs (76 atoms): 13 to 32 s each on one H100.", "r²SCAN+rVV10 search for a lower electronic state in our DFT code, 7 runs (76 atoms): 268 to 594 s each on 16 vCPUs (AMD EPYC 9755).", "HSE06 search for a lower electronic state in our DFT code, 9 runs (76 atoms): 25 to 55 s each on one H100.", "screened hybrid single point in our DFT code (75 atoms): 20 s on one H200.", "screened hybrid single point with a search for a lower electronic state in our DFT code, 4 runs (76 atoms): 64 to 86 s each on one H100.", "rev-vdW-DF2 single point in our DFT code (75 atoms): 12 s on 16 vCPUs (AMD EPYC).", "rev-vdW-DF2 relaxation with a search for a lower electronic state in our DFT code, 4 runs (76 atoms): 139 to 219 s each on 16 vCPUs (AMD EPYC 9755).", "r²SCAN+rVV10 spin–orbit single point in our DFT code (75 atoms): 12 s on one H200.", "r²SCAN+rVV10 spin–orbit single point with a search for a lower electronic state in our DFT code, 4 runs (76 atoms): 25 to 40 s each on one H100.", "r²SCAN+rVV10 single point in our DFT code (192 atoms): 13 s on one H200.", "r²SCAN+rVV10 relaxation in our DFT code, 4 runs (193 atoms): 26 to 31 s each on one H100."]}